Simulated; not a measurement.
{"formula": "KLiPu2S4", "space_group": "Cmcm", "property": "band gap", "method": {"name": "HSE06, without phonons or spin–orbit coupling", "program": "dft", "known_error": "We have no test on such magnets, and in our tests on four magnetic dioxides of actinides HSE06 missed the measured gap by 0.3 eV on average."}, "notes": ["The least direct gap is taken within one spin.", "Spin–orbit coupling, which is left out, splits a partly filled f shell, and may change this gap markedly.", "Coordinates of k are in the reciprocal axes of the conventional cell.", "The remaining notes are on the crystal's structure and ground state.", "A partly filled 5f shell has several states in r²SCAN, and a calculation can end in one that is up to 0.1 eV per atom above the lowest, with another gap and another ranking of the magnetic orders.", "r²SCAN puts the filled 5f levels of plutonium too high and the empty ones too low, so the real gap may be much wider than r²SCAN's.", "r²SCAN can choose the wrong magnetic order, or give one to a crystal that really has none."], "caution": "The crystal's structure or ground state is in some doubt; see the notes after the results.", "values": {"band_gap_eV": 1.14, "gap_type": "indirect", "valence_top_at": "Γ", "conduction_bottom_at": "zone-boundary point k = (0, 1, 0)", "least_direct_gap_eV": 1.57, "least_direct_gap_at": "zone-boundary point k = (0, 1, 0)", "band_gap_with_spin_orbit_eV": null}, "structure": {"cell": {"a": 4.108, "b": 13.733, "c": 14.043}, "sites": [["K", "4c", 0, 0.1089, 0.25], ["Li", "4c", 0, 0.8371, 0.25], ["Pu", "8f", 0, 0.3683, 0.0595], ["S", "4a", 0, 0, 0], ["S", "4c", 0, 0.4284, 0.25], ["S", "8f", 0, 0.2588, 0.6091]], "relaxed_in": "r²SCAN", "starting_structure": "a calculated one from the Alexandria database"}, "ground_state": {"method": "r²SCAN", "program": "dft", "energy_above_hull_meV_per_atom": 3, "band_gap_eV": 0.22, "band_gap_with_spin_orbit_eV": 0.15, "magnetic_order": "ferromagnetic"}, "notes_on_the_results": {"notes": ["Both edges belong to the majority spin.", "HSE06 with spin–orbit coupling isn't set up here for magnets. The change that the coupling makes in r²SCAN would leave a gap of 1.07 eV, but what it does to this partly filled shell there needn't hold in HSE06.", "The remaining notes are on the crystal's structure and ground state.", "The ground state's moments on plutonium are the spins alone, without the orbital moments that spin–orbit coupling brings. The real moments on plutonium, and their order, may be quite different, or they may vanish.", "The gap depends on the magnetic order: on the k-points of the final runs in r²SCAN, an order with opposed spins at +1.2 meV per Pu has a gap about 0.7 eV wider than the given order's.", "A run with spin–orbit coupling can settle in several states, so it was started both afresh and from the saved density of a run without the coupling. The start from the density gives the values with the coupling, since it ended 27 meV per Pu atom below the fresh start, which had no gap, or one under 0.05 eV. These starts can't rule out a still lower state. Each run that read the density was on the DFT code, and its time includes a repeat of the run that saved it."]}, "run_times": {"this_property": ["HSE06 single point with band energies, 2 runs (16 atoms, 24 k-points, bands at 4 k-points, spin-polarised): 11 to 14 min each on 16 vCPUs (Intel Xeon).", "PBEsol+U single point, 2 runs (16 atoms, 12 k-points, spin-polarised): 24 to 45 s each on 4 vCPUs (Intel Xeon).", "PBEsol+U search for the lowest filling of the orbitals (16 atoms, 12 k-points, spin-polarised, light settings): 10 min on 4 vCPUs (Intel Xeon).", "Together these used 7.4 vCPU-hours."]}}